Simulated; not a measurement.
{"title": "Mg(C₅H₅)₂(g) → MgC₅H₅* + C₅H₅*, at two top atoms that face each other across a trough (bare Ga and bare N) on GaN(10-10)", "sort": "dissociative adsorption", "process": "epitaxy on GaN from the vapour, or its doping, pretreatment or contamination", "equation": "Mg(C₅H₅)₂(g) → MgC₅H₅* + C₅H₅*", "surface": "GaN(10-10): the unreconstructed m-plane. It is clean. The site is two top atoms that face each other across a trough (Ga and N), which are bare. In the equation, * marks a group on the surface.", "molecules": ["magnesocene"], "series": [{"series": "dissociative adsorption, as the reaction changes (crystal: GaN; face: (10-10); cover of the other sites: none; at two top atoms that face each other across a trough (bare Ga and bare N))", "what_changes": "the reaction", "here": "Mg(C₅H₅)₂(g) → MgC₅H₅* + C₅H₅*"}, {"series": "dissociative adsorption, as the site changes (reaction: Mg(C₅H₅)₂(g) → MgC₅H₅* + C₅H₅*; crystal: GaN; face: (10-10); cover of the other sites: none)", "what_changes": "the site", "here": "at two top atoms that face each other across a trough (bare Ga and bare N)"}, {"series": "dissociative adsorption, as the crystal changes (reaction: Mg(C₅H₅)₂(g) → MgC₅H₅* + C₅H₅*; face: (10-10); cover of the other sites: none; site: two top atoms that face each other across a trough)", "what_changes": "the crystal", "here": "GaN, at two top atoms that face each other across a trough (bare Ga and bare N)"}, {"series": "dissociative adsorption, as the face changes (reaction: Mg(C₅H₅)₂(g) → MgC₅H₅* + C₅H₅*; crystal: GaN; cover of the other sites: none; at two top atoms that face each other across a trough (bare Ga and bare N))", "what_changes": "the face", "here": "(10-10)"}], "method": {"slab": "The slab has 6 atomic layers, and was built at the bulk's r²SCAN+rVV10 lattice constants. Its lowest two layers are held, as is the underside's ending of H. The top's reconstruction and cover were chosen, and weren't tested against others. For this record DFT relaxed all but the 48 held atoms of the slab's 112 (Ga₄₈N₄₈H₁₆), in a periodic cell of 12.71 by 10.35 Å at 90° (1.32 nm²) that is 25 Å high.", "dft": "Plane-wave PAW DFT in our DFT code, with a cutoff of 510 eV (around which the plane waves fade out), a 2×2 mesh of k-points shifted from Γ by 0.5 and 0.5 of a step, Gaussian smearing of 0.02 eV and a dipole correction. Each gas is one molecule in a box, at the same cutoff. Structures were converged on r²SCAN+rVV10's own forces, to 0.03 eV/Å unless a doubt says otherwise, by our optimiser, in which a learned potential only chooses the next point. Each energy is then a single point with a search for lower electronic states, magnetic ones included. The values in HSE06-D3(BJ), rev-vdW-DF2, RPBE and ωB97M-V are such single points on r²SCAN+rVV10's structures, and not those methods' own minima or saddles. RPBE has no dispersion term, so can put a state that dispersion binds, as it does a large adsorbed molecule, far too high.", "search": "Paths were searched with the potential PET-MAD (PET-MAD-S 1.6, learned from r²SCAN without spin), with D3(BJ) added. From 2 choices of reacting atoms it relaxed 104 poses with the bonds half made, tried to climb from 11 of them to saddles, and drove the bonds from 26 other starts, and found 12 paths, repeats included. The choices were of these sorts: MgC₅H₅ goes to the Ga atom and C₅H₅ to the N atom; MgC₅H₅ goes to the N atom and C₅H₅ to the Ga atom. One of the lowest paths was then tried in DFT. Each saddle has a negative curvature in DFT, and was followed down on both sides. A lower path, or another reaction altogether, may exist. Any barrier between the gas and the path's start wasn't searched for in DFT.", "zero_point_terms": "They are harmonic, from the vibrations of 19 atoms at and around the reacting bonds, with all the others held. Each is for r²SCAN+rVV10's own states, and needn't suit a method whose value is between others. None is given for a value whose free molecule isn't wholly among those atoms.", "warnings": "The optimiser's points go through the program's interface for dynamics, which can warn of a trajectory's energy whenever the search jumps to an unrelated structure. A real change of electronic state at a given structure shows against its single point, and is then listed as a doubt."}, "known_errors": ["This sort of step missed our check against measurements. Against 3 measured activation energies of hydrides' and HCl's sticking on Si(001) and Ge(001), with zero-point terms added and the lowest of our mechanisms for each, r²SCAN+rVV10 was off by 0.33 eV on average (98% of their mean size), and too low in each. On the same structures the error was 0.26 eV (77%) in HSE06-D3(BJ), 0.21 eV (62%) in rev-vdW-DF2, 0.19 eV (57%) in RPBE. An apparent activation energy of sticking is only a rough measure of the saddle's energy from the gas.", "In 94 random steps of this kind, a second search with two to four times the tries found a path more than 0.1 eV lower, or one with no barrier, in 6, where barriers averaged 1.0 eV. Six slower ones hadn't ended, and neither search can find a mechanism that wasn't among its routes.", "On our structures, mostly of non-metals, VASP's single points repeated 133 of r²SCAN+rVV10's barriers to 0.008 eV on average (1% of their mean size), and 159 reaction energies to 0.012 eV (1%). A finer k-mesh moved such values by under 0.01 eV on average (under 1%), and by 0.17 eV at most.", "Energies are electronic ones, extrapolated to no smearing, with no zero-point, thermal or entropy terms and no spin–orbit coupling. They hold for this slab and coverage, and the slab's size wasn't varied for this case."], "doubts": ["Some of these results are doubtful; see the notes after them."], "reacting_bonds": {"site_and_mechanism": "MgC₅H₅ goes to the N atom and C₅H₅ to the Ga atom", "bonds_to_form": ["Mg113–N14", "C114–Ga2"], "bonds_to_break": ["Mg113–C114", "Mg113–C115", "Mg113–C116", "Mg113–C117", "Mg113–C118"]}, "outcome": "One saddle was found on the path.", "values": [{"quantity": "barrier, for a later part of the step", "definition": "The energy of the saddle less that of the path's start.", "eV": {"r²SCAN+rVV10": 0.43, "HSE06-D3(BJ)": 0.42, "rev-vdW-DF2": 0.4, "RPBE": 0.42, "ωB97M-V": 0.36}, "agreement": "The slab's 4 methods with dispersion span 0.07 eV, or 16% of r²SCAN+rVV10's value.", "zero_point_term_to_add_eV": {"r²SCAN+rVV10": -0.02}}, {"quantity": "saddle's energy from the gas, for a later part of the step", "definition": "The energy of the saddle less that of the reactants apart. It's negative where the saddle lies below the gas's level.", "eV": {"r²SCAN+rVV10": -2.28, "HSE06-D3(BJ)": -2.6, "rev-vdW-DF2": -2.07, "RPBE": -0.38, "ωB97M-V": -2.4}, "agreement": "The slab's 4 methods with dispersion agree on the sign, and span 0.53 eV, or 23% of r²SCAN+rVV10's value. RPBE, without dispersion, has the same sign as r²SCAN+rVV10."}, {"quantity": "reverse barrier, for a part of the step", "definition": "The energy of the saddle less that of the path's end.", "eV": {"r²SCAN+rVV10": 0.18, "HSE06-D3(BJ)": 0.17, "rev-vdW-DF2": 0.16, "RPBE": 0.04, "ωB97M-V": 0.16}, "agreement": "The slab's 4 methods with dispersion span 0.02 eV, or 11% of r²SCAN+rVV10's value.", "zero_point_term_to_add_eV": {"r²SCAN+rVV10": -0.02}}, {"quantity": "reaction energy"}], "rate_constants": {"about": "log₁₀ of rates in s⁻¹ over one saddle at one site, by harmonic transition-state theory. Each takes its method's energies, and r²SCAN+rVV10's quantum vibrations of the atoms that the zero-point terms cover, with those under 50 cm⁻¹ raised to that. The spread is that of the methods with dispersion. It isn't the whole error, since tunnelling, other paths, anharmonic motion and the other atoms' entropy are left out. None is given where a barrier is too low for the theory, or from a molecule that the method binds by under 3kT. They haven't been checked against measurements, and aren't rates of growth or etching.", "tables": [{"of": "From the path's start over the saddle. The molecule can desorb instead, so this doesn't rank gases by how readily they react. That saddle is only a later part's, and an earlier one may lie higher.", "rates": [{"celsius": 700, "log10_per_second": {"r²SCAN+rVV10": 10.8, "HSE06-D3(BJ)": 10.8, "rev-vdW-DF2": 10.9, "RPBE": 10.8, "ωB97M-V": 11.1}, "spread_in_decades": 0.3}, {"celsius": 900, "log10_per_second": {"r²SCAN+rVV10": 11.2, "HSE06-D3(BJ)": 11.2, "rev-vdW-DF2": 11.3, "RPBE": 11.2, "ωB97M-V": 11.5}, "spread_in_decades": 0.3}, {"celsius": 1100, "log10_per_second": {"r²SCAN+rVV10": 11.4, "HSE06-D3(BJ)": 11.5, "rev-vdW-DF2": 11.5, "RPBE": 11.5, "ωB97M-V": 11.7}, "spread_in_decades": 0.3}]}, {"of": "Backwards from the path's end over the saddle. That saddle is only a later part's, and an earlier one may lie higher.", "rates": [{"celsius": 700, "log10_per_second": {"r²SCAN+rVV10": 12.2, "HSE06-D3(BJ)": 12.3, "rev-vdW-DF2": 12.3, "RPBE": null, "ωB97M-V": 12.3}, "spread_in_decades": 0.1}, {"celsius": 900, "log10_per_second": {"r²SCAN+rVV10": 12.4, "HSE06-D3(BJ)": 12.4, "rev-vdW-DF2": 12.5, "RPBE": null, "ωB97M-V": 12.5}, "spread_in_decades": 0.1}, {"celsius": 1100, "log10_per_second": {"r²SCAN+rVV10": 12.5, "HSE06-D3(BJ)": 12.6, "rev-vdW-DF2": null, "RPBE": null, "ωB97M-V": null}}]}]}, "states": {"about": "All of these are r²SCAN+rVV10's, unless a key names another method. An atom's number is its place in the cell, and a bonded neighbour is any atom within about 1.3 times the sum of the covalent radii, which at a saddle can be a mere contact. Energies count from the surface before the step, with any arriving gas far away. An imaginary wavenumber is from DFT's curvature along a direction that the optimiser's model gave, so its size is a lower limit. A slab's gap and edges are those of the whole thin slab at its k-points, surface states and underside included, so they aren't the material's own. Those points omit Γ, so they can overstate even the slab's gap, and serve only to compare states. Where a molecule has no bound empty level, its LUMO is a state of its box. The dipole is the whole cell's, and is positive where its positive end is on top.", "in_order": [{"state": "the surface before the step", "is": "a minimum", "bonded_neighbours_Å": {"Ga2": "N6 1.81, N22 1.90, N23 1.90", "N14": "Ga10 1.81, Ga18 1.88, Ga19 1.88"}, "bader_charges_e": {"Ga2": 1.55, "N14": -1.59}, "gap_eV": {"r²SCAN+rVV10": 2.66, "HSE06-D3(BJ)": 3.49}, "band_edges_from_the_vacuum_eV": {"r²SCAN+rVV10": {"highest_filled": -5.93, "lowest_empty": -3.26}, "HSE06-D3(BJ)": {"highest_filled": -6.32, "lowest_empty": -2.84}}, "dipole_e_Å": 0.14}, {"state": "the arriving gas", "is": "a molecule of MgC₁₀H₁₀", "lengths_Å": {"Mg113–C114": 2.32, "Mg113–C115": 2.32, "Mg113–C116": 2.32, "Mg113–C117": 2.32, "Mg113–C118": 2.32}, "bonded_neighbours_Å": {"Mg113": "10 C at 2.32 to 2.32", "C114": "H119 1.08, C118 1.42, C115 1.42, Mg113 2.32", "C115": "H120 1.08, C116 1.42, C114 1.42, Mg113 2.32", "C116": "H121 1.08, C115 1.42, C117 1.42, Mg113 2.32", "C117": "H122 1.08, C118 1.42, C116 1.42, Mg113 2.32", "C118": "H123 1.08, C114 1.42, C117 1.42, Mg113 2.32"}, "bader_charges_e": {"Mg113": 1.71, "C114": -0.2, "C115": -0.2, "C116": -0.2, "C117": -0.2, "C118": -0.2}, "homo_lumo_gap_eV": {"r²SCAN+rVV10": 5.24, "HSE06-D3(BJ)": 5.37}}, {"state": "the path's start", "is": "a minimum", "energy_eV": -2.71, "lengths_Å": {"Mg113–N14": 2.09, "C114–Ga2": 2.91, "Mg113–C114": 2.37, "Mg113–C115": 3.61, "Mg113–C116": 4.38, "Mg113–C117": 3.95, "Mg113–C118": 2.71}, "bonded_neighbours_Å": {"Ga2": "N6 1.85, N22 1.98, N23 1.99, C118 2.12", "N14": "Ga10 1.90, Ga19 1.92, Ga18 1.94, Mg113 2.09", "Mg113": "N14 2.09, N15 2.20, H119 2.11, C126 2.34, C127 2.37, C114 2.37", "C114": "H119 1.09, C115 1.39, C118 1.48, Mg113 2.37", "C115": "H120 1.08, C114 1.39, C116 1.42", "C116": "H121 1.08, C117 1.38, C115 1.42", "C117": "H122 1.08, C116 1.38, C118 1.44", "C118": "H123 1.09, C117 1.44, C114 1.48, Ga2 2.12"}, "bader_charges_e": {"Ga2": 1.59, "N14": -1.77, "Mg113": 1.71, "C114": -0.3, "C115": -0.02, "C116": -0.02, "C117": -0.03, "C118": -0.34, "sum over the atoms from the gas": 0.46}, "gap_eV": {"r²SCAN+rVV10": 2.33, "HSE06-D3(BJ)": 3.18}, "dipole_e_Å": 0.62, "other_bonds_since_the_reactants": "Ga2–C118, Ga10–C124, N15–Mg113 and Mg113–H119 formed, and Mg113–C124 and Mg113–C128 parted"}, {"state": "the saddle", "is": "a saddle", "energy_eV": -2.28, "lengths_Å": {"Mg113–N14": 2.05, "C114–Ga2": 2.23, "Mg113–C114": 2.68, "Mg113–C115": 3.94, "Mg113–C116": 4.73, "Mg113–C117": 4.3, "Mg113–C118": 3.02}, "angles_deg": {"C114–Mg113–N14": 91, "C115–Mg113–N14": 103, "C116–Mg113–N14": 97, "C117–Mg113–N14": 85, "C118–Mg113–N14": 77, "Mg113–C114–Ga2": 104}, "imaginary_wavenumber_per_cm": 112, "bonded_neighbours_Å": {"Ga2": "N6 1.85, N22 1.99, N23 2.01, C114 2.23, C118 2.50", "N14": "Ga10 1.90, Ga19 1.92, Ga18 1.94, Mg113 2.05", "Mg113": "H119 2.05, N14 2.05, N15 2.22, C126 2.33, C127 2.35, C114 2.68", "C114": "H119 1.09, C115 1.43, C118 1.46, Ga2 2.23, Mg113 2.68", "C115": "H120 1.08, C116 1.38, C114 1.43", "C116": "H121 1.08, C115 1.38, C117 1.41", "C117": "H122 1.08, C118 1.39, C116 1.41", "C118": "H123 1.08, C117 1.39, C114 1.46, Ga2 2.50"}, "bader_charges_e": {"Ga2": 1.6, "N14": -1.77, "Mg113": 1.71, "C114": -0.33, "C115": -0.04, "C116": -0.03, "C117": -0.05, "C118": -0.19, "sum over the atoms from the gas": 0.42}, "gap_eV": {"r²SCAN+rVV10": 2.3, "HSE06-D3(BJ)": 3.14}, "dipole_e_Å": 0.45, "other_bonds_since_the_reactants": "Ga10–C124, N15–Mg113 and Mg113–H119 formed, and Mg113–C124 parted"}, {"state": "the path's end", "is": "a minimum", "energy_eV": -2.47, "lengths_Å": {"Mg113–N14": 2.05, "C114–Ga2": 2.26, "Mg113–C114": 3.49, "Mg113–C115": 4.9, "Mg113–C116": 5.7, "Mg113–C117": 5.15, "Mg113–C118": 3.74}, "bonded_neighbours_Å": {"Ga2": "N6 1.86, N22 1.95, N23 2.00, C114 2.26", "N14": "Ga10 1.90, Ga19 1.93, Ga18 1.96, Mg113 2.05", "Mg113": "N14 2.05, N15 2.12, C126 2.31, C127 2.33, C125 2.58, C128 2.64", "C114": "H119 1.09, C118 1.42, C115 1.46, Ga2 2.26", "C115": "H120 1.08, C116 1.36, C114 1.46", "C116": "H121 1.08, C115 1.36, C117 1.45", "C117": "H122 1.09, C118 1.40, C116 1.45, Ga1 2.32", "C118": "H123 1.08, C117 1.40, C114 1.42"}, "bader_charges_e": {"Ga2": 1.57, "N14": -1.77, "Mg113": 1.7, "C114": -0.27, "C115": -0.04, "C116": -0.03, "C117": -0.23, "C118": -0.06, "sum over the atoms from the gas": 0.52}, "gap_eV": {"r²SCAN+rVV10": 2.19, "HSE06-D3(BJ)": 3.0}, "dipole_e_Å": 0.67, "other_bonds_since_the_reactants": "Ga1–C117, Ga10–C124 and N15–Mg113 formed"}]}, "structures": {"about": "Positions in Å of the reacting groups and the atoms that hold them, with the vacuum along +z. The slab is periodic in its plane, so two bonded atoms may be printed a cell apart. The minima and saddles are r²SCAN+rVV10's.", "the path's start": "Ga1 1.61 2.71 13.63; Ga2 4.80 2.68 13.94; N6 4.78 4.53 13.86; Ga10 4.78 -2.58 13.84; N14 4.87 -0.68 13.92; N15 7.83 -0.66 13.99; Ga18 3.22 -0.04 13.12; Ga19 6.34 -0.01 12.88; N22 3.22 1.90 13.04; N23 6.35 1.92 12.94; Mg113 6.23 -0.59 15.50; C114 6.46 1.70 16.10; C115 6.79 2.59 17.11; C116 5.61 3.21 17.58; C117 4.54 2.72 16.87; C118 5.01 1.81 15.85; H119 7.24 1.26 15.46; H120 7.79 2.83 17.43; H121 5.56 3.96 18.36; H122 3.50 2.96 17.02; H123 4.38 0.95 15.60; C124 5.00 -3.33 15.91; C125 6.41 -3.27 16.19; C126 6.63 -2.24 17.11; C127 5.36 -1.64 17.43; C128 4.37 -2.33 16.73; H129 4.54 -4.25 15.56; H130 7.13 -3.99 15.83; H131 7.59 -1.98 17.55; H132 5.20 -0.84 18.14; H133 3.32 -2.11 16.76", "the saddle": "Ga1 1.63 2.71 13.66; Ga2 4.80 2.67 13.96; N6 4.76 4.52 13.87; Ga10 4.78 -2.58 13.83; N14 4.86 -0.68 13.90; N15 7.82 -0.64 14.01; Ga18 3.21 -0.04 13.11; Ga19 6.34 -0.01 12.87; N22 3.23 1.91 13.03; N23 6.35 1.92 12.94; Mg113 6.16 -0.62 15.48; C114 5.58 1.95 15.92; C115 5.82 3.09 16.75; C116 4.63 3.44 17.35; C117 3.63 2.52 16.97; C118 4.18 1.57 16.12; H119 6.41 1.41 15.47; H120 6.76 3.62 16.80; H121 4.47 4.31 17.98; H122 2.59 2.54 17.27; H123 3.69 0.69 15.72; C124 5.04 -3.31 15.91; C125 6.45 -3.22 16.20; C126 6.65 -2.20 17.13; C127 5.37 -1.63 17.45; C128 4.40 -2.32 16.73; H129 4.60 -4.24 15.55; H130 7.19 -3.93 15.84; H131 7.60 -1.92 17.58; H132 5.19 -0.83 18.15; H133 3.33 -2.12 16.76", "the path's end": "Ga1 1.65 2.67 13.91; Ga2 4.72 2.68 13.92; N6 4.77 4.53 13.85; Ga10 4.77 -2.57 13.75; N14 4.86 -0.68 13.90; N15 7.83 -0.66 13.99; Ga18 3.20 -0.02 13.08; Ga19 6.34 0.00 12.88; N22 3.19 1.92 12.98; N23 6.33 1.93 13.02; Mg113 6.25 -0.80 15.40; C114 4.37 2.07 16.07; C115 3.94 3.36 16.60; C116 2.58 3.39 16.61; C117 2.07 2.12 16.13; C118 3.18 1.29 15.92; H119 5.34 1.64 16.29; H120 4.61 4.17 16.82; H121 1.97 4.25 16.84; H122 1.07 1.74 16.28; H123 3.13 0.25 15.65; C124 5.13 -3.27 15.95; C125 6.54 -3.23 16.22; C126 6.78 -2.21 17.16; C127 5.52 -1.60 17.47; C128 4.52 -2.27 16.76; H129 4.65 -4.15 15.51; H130 7.25 -3.95 15.85; H131 7.73 -1.97 17.60; H132 5.36 -0.81 18.20; H133 3.46 -2.03 16.79"}, "notes_on_the_results": {"doubts": ["Off the path, the search met a minimum at -3.05 eV in r²SCAN+rVV10, in which bonds have already changed (Mg113–C114, Mg113–C115 and Mg113–C118 parted). So there may be an easier way, and no value counts from it.", "At the path's start Mg113–C115, Mg113–C116, Mg113–C117 and Mg113–C118 parted already. No saddle was located for that, and one may lie higher.", "In the saddle the molecule comes within 3.0 Å of its periodic image, so the values are those of a crowded layer."]}, "run_times": ["relaxations with the learned potential PET-MAD and D3(BJ) (112 atoms): 22 s on 8 vCPUs (Intel Xeon).", "search for the step's paths with the learned potential PET-MAD and D3(BJ) (133 atoms): 7,290 s on 16 vCPUs (AMD EPYC).", "r²SCAN+rVV10 relaxation in our DFT code, with the learned potential PET-MAD choosing the steps, 3 runs (112 to 133 atoms): 55 to 143 s each on 16 vCPUs (AMD EPYC).", "r²SCAN+rVV10 single point in our DFT code, with a search for lower electronic states, 6 runs (112 to 133 atoms): 89 to 287 s each on 16 vCPUs (AMD EPYC, Intel Xeon).", "r²SCAN+rVV10 relaxation of a molecule in our DFT code, with the learned potential PET-MAD choosing the steps (21 atoms): 46 s on 8 vCPUs (AMD EPYC).", "r²SCAN+rVV10 single point of a molecule in our DFT code, with a search for lower electronic states (21 atoms): 45 s on 8 vCPUs (AMD EPYC).", "r²SCAN+rVV10 search for saddles and their ends in our DFT code, with the learned potential PET-MAD choosing the steps, 3 runs (133 atoms): 1,728 to 2,140 s each on 16 vCPUs (AMD EPYC, Intel Xeon).", "rev-vdW-DF2 single point of a molecule in our DFT code, with a search for lower electronic states (21 atoms): 21 s on 8 vCPUs (AMD EPYC).", "RPBE single point of a molecule in our DFT code, with a search for lower electronic states (21 atoms): 12 s on 8 vCPUs (AMD EPYC).", "HSE06-D3(BJ) single point of a molecule in our DFT code, with a search for lower electronic states (21 atoms): 11 s on one H200.", "ωB97M-V single point of a molecule in our DFT code, with a search for lower electronic states (21 atoms): 17 s on one H200.", "rev-vdW-DF2 single point in our DFT code, with a search for lower electronic states, 2 runs (112 to 133 atoms): 70 to 136 s each on 16 vCPUs (AMD EPYC, Intel Xeon).", "RPBE single point in our DFT code, with a search for lower electronic states, 2 runs (112 to 133 atoms): 53 to 119 s each on 16 vCPUs (AMD EPYC, Intel Xeon).", "HSE06-D3(BJ) single point in our DFT code, with a search for lower electronic states, 2 runs (112 to 133 atoms): 26 to 39 s each on one H200.", "ωB97M-V single point in our DFT code, with a search for lower electronic states, 2 runs (112 to 133 atoms): 59 to 77 s each on one H200.", "rev-vdW-DF2 single points on 3 structures in our DFT code, with a search for lower electronic states (133 atoms): 392 s on 16 vCPUs (AMD EPYC).", "RPBE single points on 3 structures in our DFT code, with a search for lower electronic states (133 atoms): 340 s on 16 vCPUs (AMD EPYC).", "HSE06-D3(BJ) single points on 3 structures in our DFT code, with a search for lower electronic states (133 atoms): 69 s on one H200.", "ωB97M-V single points on 3 structures in our DFT code, with a search for lower electronic states (133 atoms): 183 s on one H200.", "r²SCAN+rVV10 force constants by finite differences in our DFT code, 5 runs (112 to 133 atoms): 834 to 3,743 s each on 16 vCPUs (AMD EPYC, Intel Xeon).", "r²SCAN+rVV10 force constants by finite differences in our DFT code (21 atoms): 207 s on 8 vCPUs (AMD EPYC)."]}